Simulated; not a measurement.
{"formula": "ScNbFe2", "space_group": "P4/mmm", "property": "optical response and colour of a metal", "method": {"name": "r²SCAN", "program": "dft", "known_error": "In our tests on 21 metals, its reflectance near 633 nm missed the measured one by 4 percentage points in the median, but by 19 to 28 in copper, TiN and AuAl₂, and in an earlier test by 38 in VN."}, "notes": ["The spectrum is that of independent particles, without local fields or spin–orbit coupling. The free electrons' damping isn't calculated, but taken as 0.1 eV. The transitions between bands are smeared by 0.1 eV, and their lifetimes, which would smooth peaks and dips, are left out.", "A reflectance is a flat surface's at normal incidence, and the colour is that of its mirror reflection in daylight. They and ε are means over polarisations. The film is free-standing and has that mean ε, and the sunlight is AM1.5G. The sphere is far smaller than the wavelength, and a value for a range is a mean over photon energy. The dip is the lowest clear local minimum from 390 to 750 nm, and its place is only rough.", "These are the figures of the magnetic order that is given, and can change much with that order. The plasma energy and colour can be far off if the moments are false.", "The lowest plasmon is taken as the first energy at which ε₁ rises through zero with an ε₂ under 2, or under 5 if that zero is sharp. The strongest peak of energy loss can lie far higher. Over 8 eV ε₁ often grazes zero, so the plasmon can be many eV wide, and another zero could have counted. Its energy hasn't been tested against measurement.", "The remaining notes are on the crystal's structure and ground state.", "r²SCAN puts the magnetic metals Cr, Fe and Co too low in energy beside many of their compounds, so one that has been made can seem unstable, most of all where that element is among its competing phases.", "r²SCAN can give a metal moments that are too large, or that the real one lacks, and can choose the wrong order."], "structure": {"cell": {"a": 3.098, "c": 6.208}, "sites": [["Sc", "1a", 0, 0, 0], ["Nb", "1b", 0, 0, 0.5], ["Fe", "2h", 0.5, 0.5, 0.2717]], "relaxed_in": "r²SCAN", "starting_structure": "a calculated one from the Alexandria database"}, "values": {"unscreened_plasma_energy_of_free_electrons_eV": 3.56, "least_unscreened_plasma_energy_over_polarisations_eV": 2.65, "polarisation_of_plasmon_and_onset": "across c", "lowest_plasmon_eV": 13.59, "interband_onset_eV": null, "reflectance_percent": {"450 nm": 55, "550 nm": 54, "633 nm": 55, "650 nm": 56}, "permittivity_at_633_nm": {"ε1": 2.8, "ε2": 24}, "dip_in_reflectance": {"wavelength_nm": 510, "reflectance_percent": 50}, "interband_ε2": {"0.5 eV": 35, "0.75 eV": 36, "1 eV": 41, "1.25 eV": 41, "1.5 eV": 39, "2 eV": 24, "3 eV": 24, "5 eV": 13}, "colour_CIELAB": {"L*": 78, "a*": 3, "b*": -1, "C*": 3}, "sunlight_absorbed_by_an_opaque_piece_percent": 42, "daylight_through_a_10_nm_film_percent": 19, "width_of_hyperbolic_range_eV": 0.0, "absorption_of_a_small_sphere_in_water_um2_per_um3": {"400 to 700 nm": 10, "700 to 1350 nm": 3.4}, "mean_interband_ε2_from_800_to_2500_nm": 39}, "ground_state": {"method": "r²SCAN", "program": "dft", "energy_above_hull_meV_per_atom": 160, "magnetic_order": "antiferromagnetic"}, "notes_on_the_results": {"notes": ["The free electrons' plasma energy is 3.56 eV (3.9 across c and 2.7 along c). The plasmon is given for light polarised across c, where the crystal conducts best. That polarisation's ε₁ first rises through zero at 0.56 eV, but with an ε₂ of 48 that is too damped to count as a plasmon. The lowest zero that is sharp, or has little loss, is the plasmon at 13.59 eV.", "Up to 8 eV, the mean ε₂ of the transitions between bands has local peaks of 42 at 1.1 eV and 26 at 3.1 eV. For light polarised across c, the ε₂ of the transitions between bands is already over 1 at 0.3 eV, the lowest energy that is looked at, so no onset is given. A clear window, in which it stays under 1 just above the plasmon, is looked for only where the plasmon lies under 5 eV.", "At 633 nm, depending on the polarisation, it reflects 57% across c and 53% along c, a contrast of 4 points.", "The absorption of a small sphere of it in water has no strong, clear peak between 0.5 and 5 eV, but rises to 41 μm² per μm³ by 5 eV. The sphere's plasmon needs ε₁ near −3.5 and a small ε₂.", "From 1.57 eV to 1.93 eV, ε₁ is negative for one polarisation and positive for another, and that is the widest of several such stretches. But to count as hyperbolic it has to be larger in size than ε₂ in both, and no such range is 0.05 eV wide. Within that stretch it comes nearest at 1.72 eV, where ε is −3.8 + 31i across c and 6.3 + 30i along c."]}, "run_times": {"this_property": ["r²SCAN single point with independent-particle optics (4 atoms, 3,388 k-points, 847-point k-mesh for the optics, 68 bands, k·p interpolation between the k-points, spin-polarised): 97 s on 4 vCPUs (AMD EPYC)."]}}